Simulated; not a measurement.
{"subject": "Diffusion of S in place of Ru, with one Ru vacancy, along the Σ5 (310)[001] symmetric tilt boundary of RuAl (CsCl type)", "series": ["Vacancies, alone or with a guest, diffusing along the Σ5 (310)[001] symmetric tilt boundary of RuAl (CsCl type), in which the moving element changes", "Diffusion of S in place of Ru, with one Ru vacancy, along grain boundaries of RuAl (CsCl type), in which the boundary changes"], "method": "Plane-wave PAW r²SCAN, at a cutoff of 450 eV, with no spin–orbit coupling, zero-point energy, tunnelling or entropy. The periodic cell has 156 sites and one defect, 8.9 Å from its images. Its size is fixed, as are the atoms at its second boundary, 12.5 Å away. The perfect crystal's cell has 128 sites, and meshes that are about as dense. The perfect crystal's lowest form was also relaxed in r²SCAN in a cell of 432 sites. That changes its lowest energy by -0.22 eV in r²SCAN, and the segregation energies count from there. PBEsol and RPBE take r²SCAN's change. The perfect crystal's barriers are still the smaller cell's. A learned potential proposed the defect's forms and the hops between them, some of several atoms at once, within about 4.5 Å of the boundary. An optimiser of ours then relaxed on r²SCAN's forces the forms that might be lowest, and the forms and saddles of the lowest routes, aiming at 0.03 eV/Å, on 4 k-points and with a Gaussian smearing of 0.25 eV. Those runs had no spin. It passed by those of the host's hops that the potential, corrected by the case's DFT results, put about 0.3 eV or more under their route's top. For some lesser hop it found only a path that stays under the route's top, and no saddle. Hops in which atoms pass from site to site in a ring round the cell, or that take an antisite about half its width from the rest of the defect, were left out. Each relaxed hop was traced from end to end, in steps that move no atom by more than about 1 Å, so a short one may have no points but its ends and its top. No frequencies were calculated. Each energy is a single point on 26 k-points, with a search for lower electronic states, extrapolated from a smearing of 0.15 eV. There the program solves a few k-points and interpolates to the rest, and the search's trials take a coarser mesh. The other methods are such single points on r²SCAN's deciding structures, on 26 k-points, scaled to their own volume of RuAl: PBEsol (360 eV, lengths × 0.9975) and RPBE (360 eV, lengths × 1.0131). Lengths, charges and moments are r²SCAN's. A route is a chain of hops that carries S on without end, at least partly along the named direction, and its migration barrier is its highest point over that defect's lowest form. A guest and its vacancy or extra atom travel together, within about half the cell's width, so routes on which they part are left out. Of the host's atoms only Ru was sent from site to site, so forms and routes with antisites weren't sought, though any that turned up count. They could raise or lower the barrier. Each migration barrier counts from the lowest state in its own cell, so where the boundary binds the mover it can have a higher one than the crystal and still carry more.", "known_errors": "In random cases without a gap, a second search, twice as hard and on another potential, changed the easiest direction's value by 0.03 eV on average (2% of the mean value), and by over 0.1 eV in 4 of 32, and the other direction's by 0.02 eV on average (1% of the mean value), and by over 0.1 eV in 3 of 32. In tests, mostly of metals' grain boundaries, a new search in a cell of about twice the area changed the easiest direction's value by 0.15 eV on average (8% of the mean value), and by over 0.1 eV in 7 of 12, and the other direction's by 0.13 eV on average (6% of the mean value), and by over 0.1 eV in 3 of 11. One ordered boundary or interface at 0 K isn't a real one, which is more disordered and has many routes. ", "lab_check": "Too few measurements could be compared to pass or fail our migration barriers in conducting compounds. The mean error of r²SCAN was 1.56 eV for 3 loosely measured activation energies of guests in films of TiN (205% of their size, with all of ours too high). Such measurements disagree widely, and a film may have open gaps between its grains.", "clean_boundary": {"method": "r²SCAN", "crystal": "CsCl type", "sigma": 5, "disorientation_deg": 36.87, "energy_J_m2": 1.424, "excess_volume_A": 0.25, "work_of_separation_J_m2": 3.66, "roomiest_hole_radius_A": 2.05, "roomiest_hole_radius_in_the_bulk_A": 1.67, "repeat_in_coincidence_cells": 1, "found_by": "A search of 759 trials on interatomic potentials, ranked by the learned PET-MAD, varied the grains' slide, the boundary's number of atoms and its repeat, at the crystal's composition. r²SCAN relaxed the lowest candidates, and this is the lowest of those that ended soundly, or the simplest that ties with it."}, "doubts": ["Some of these results are doubtful; see the notes after them."], "in_the_perfect_crystal": [{"defect": "S in place of Ru, with one Ru vacancy", "searched": {"PET-MAD": {"starts": 22, "forms": 6, "paths": 66}, "r²SCAN": {"forms": 5, "paths": 2, "further_tops_looked_at": 7}}, "forms": [{"form": "A", "S": {"neighbours_A": {"Ru": [2.27, 2.31, 2.39, 2.4, 2.42, 2.43]}, "next_atom_beyond_those_A": 2.86, "Voronoi_volume_A3": 13.4, "from_the_nearest_Ru_site_A": 2.28, "Bader_charge_e": -0.65}, "antisites": ["Al on Ru, 3.0 Å from the empty site", "S on Al, 2.6 Å from the empty site"], "element_of_the_empty_site": "Ru", "emptiest_Ru_site_before_it_was_emptied": {"neighbours_A": {"Al": [2.58, 2.58, 2.58, 2.58, 2.58, 2.58, 2.58, 2.58], "Ru": [2.98, 2.98, 2.98, 2.98, 2.98, 2.98]}, "next_atom_beyond_those_A": 4.22, "Voronoi_volume_A3": 13.3}, "nearest_atom_to_that_site_now_A": 2.59, "S_to_that_A": 2.82, "host_atoms_well_off_their_sites": 1, "over_the_lowest_form_eV": {"r²SCAN": 0.0}}, {"form": "B", "S": {"neighbours_A": {"Ru": [2.28, 2.34, 2.34, 2.36, 2.48, 2.48]}, "next_atom_beyond_those_A": 2.82, "Voronoi_volume_A3": 13.2, "from_the_nearest_Ru_site_A": 2.34, "Bader_charge_e": -0.66}, "antisites": ["Al on Ru, 4.2 Å from the empty site", "S on Al, 2.6 Å from the empty site"], "element_of_the_empty_site": "Ru", "emptiest_Ru_site_before_it_was_emptied": {"neighbours_A": {"Al": [2.58, 2.58, 2.58, 2.58, 2.58, 2.58, 2.58, 2.58], "Ru": [2.98, 2.98, 2.98, 2.98, 2.98, 2.98]}, "next_atom_beyond_those_A": 4.22, "Voronoi_volume_A3": 13.3}, "nearest_atom_to_that_site_now_A": 0.03, "S_to_that_A": 2.84, "host_atoms_well_off_their_sites": 1, "over_the_lowest_form_eV": {"r²SCAN": 0.24}}, {"form": "C", "S": {"neighbours_A": {"Al": [2.32, 2.59, 2.59, 2.69, 2.86, 2.94, 2.95], "Ru": [2.51, 2.58, 2.59]}, "next_atom_beyond_those_A": 3.23, "Voronoi_volume_A3": 14.3, "from_the_nearest_Ru_site_A": 0.6, "Bader_charge_e": -1.22}, "emptiest_Ru_site_before_it_was_emptied": {"neighbours_A": {"Al": [2.58, 2.58, 2.58, 2.58, 2.58, 2.58, 2.58, 2.58], "Ru": [2.98, 2.98, 2.98, 2.98, 2.98, 2.98]}, "next_atom_beyond_those_A": 4.22, "Voronoi_volume_A3": 13.3}, "nearest_atom_to_that_site_now_A": 2.47, "S_to_that_A": 4.32, "over_the_lowest_form_eV": {"r²SCAN": 0.98}}], "main_hops": [{"hop": 1, "between_forms": ["B", "C"], "atoms_that_move_A": [["S", 2.98], ["Al", 2.57]], "S_at_the_top": {"neighbours_A": {"Ru": [2.31, 2.43, 2.43], "Al": [2.35, 2.57, 2.58, 2.68]}, "next_atom_beyond_those_A": 3.14, "Voronoi_volume_A3": 14.7, "Bader_charge_e": -1.11}, "top_over_its_two_ends_eV": {"r²SCAN": [1.44, 0.71]}, "top_over_the_lowest_form_eV": {"r²SCAN": 1.68}}, {"hop": 2, "between_forms": ["A", "A"], "atoms_that_move_A": [["Al", 3.36]], "Al_at_the_top": {"neighbours_A": {"S": [2.31], "Al": [2.47, 2.47, 2.65], "Ru": [2.89, 2.9, 2.9, 2.9]}, "next_atom_beyond_those_A": 3.53, "Voronoi_volume_A3": 18.1, "Bader_charge_e": 0.52, "moment_muB": 0.01}, "top_over_its_two_ends_eV": {"r²SCAN": [2.17, 2.17]}, "top_over_the_lowest_form_eV": {"r²SCAN": 2.17}}], "lowest_route_in_any_direction": {"hops_in_a_repeat": 9, "repeat_A": 2.99, "highest_hop": 2, "migration_barrier_eV": {"r²SCAN": 2.17, "PBEsol": 2.06, "RPBE": 1.96}}}], "at_the_boundary": [{"defect": "S in place of Ru, with one Ru vacancy", "searched": {"PET-MAD": {"starts": 158, "forms": 200, "paths": 725}, "r²SCAN": {"forms": 40, "paths": 18, "further_tops_looked_at": 21}}, "forms": [{"form": "A", "S": {"height_A": 0.33, "neighbours_A": {"Ru": [2.25, 2.28, 2.37, 2.39], "Al": [2.29, 2.53]}, "next_atom_beyond_those_A": 3.03, "Voronoi_volume_A3": 14.4, "from_the_nearest_Ru_site_A": 0.87, "Bader_charge_e": -1.05}, "emptiest_Ru_site_before_it_was_emptied": {"height_A": 0.3, "neighbours_A": {"Al": [2.41, 2.44, 2.7], "Ru": [2.57, 2.57, 2.77, 2.77, 2.98, 2.98]}, "next_atom_beyond_those_A": 3.18, "Voronoi_volume_A3": 15.1}, "nearest_atom_to_that_site_now_A": 2.03, "S_to_that_A": 3.06, "over_the_lowest_form_eV": {"r²SCAN": 0.0}}, {"form": "B", "S": {"height_A": 0.36, "neighbours_A": {"Ru": [2.26, 2.26, 2.39, 2.39], "Al": [2.26, 2.51]}, "next_atom_beyond_those_A": 3.03, "Voronoi_volume_A3": 14.4, "from_the_nearest_Ru_site_A": 0.92, "Bader_charge_e": -1.09, "moment_muB": 0.0}, "emptiest_Ru_site_before_it_was_emptied": {"height_A": 0.3, "neighbours_A": {"Al": [2.41, 2.44, 2.7], "Ru": [2.57, 2.57, 2.77, 2.77, 2.98, 2.98]}, "next_atom_beyond_those_A": 3.18, "Voronoi_volume_A3": 15.1}, "nearest_atom_to_that_site_now_A": 1.51, "S_to_that_A": 3.12, "host_atoms_well_off_their_sites": 1, "over_the_lowest_form_eV": {"r²SCAN": 0.01}}, {"form": "C", "S": {"height_A": 3.06, "neighbours_A": {"Al": [2.44, 2.47, 2.52, 2.65, 2.79, 2.84, 2.99, 3.01], "Ru": [2.52, 2.54, 3.09]}, "next_atom_beyond_those_A": 3.61, "Voronoi_volume_A3": 14.7, "from_the_nearest_Ru_site_A": 0.6, "Bader_charge_e": -1.42}, "emptiest_Ru_site_before_it_was_emptied": {"height_A": 2.54, "neighbours_A": {"Al": [2.52, 2.52, 2.54, 2.54, 2.61, 2.61, 2.66, 2.66], "Ru": [2.98, 2.98, 3.08, 3.08, 3.09]}, "next_atom_beyond_those_A": 3.63, "Voronoi_volume_A3": 13.9}, "nearest_atom_to_that_site_now_A": 2.36, "S_to_that_A": 2.99, "over_the_lowest_form_eV": {"r²SCAN": 2.8}}, {"form": "D", "S": {"height_A": 4.14, "neighbours_A": {"Al": [2.28, 2.59, 2.6, 2.64, 2.67, 2.92, 2.96, 2.96], "Ru": [2.43, 2.46, 2.49]}, "next_atom_beyond_those_A": 3.49, "Voronoi_volume_A3": 13.2, "from_the_nearest_Ru_site_A": 0.64, "Bader_charge_e": -1.28}, "emptiest_Ru_site_before_it_was_emptied": {"height_A": 2.54, "neighbours_A": {"Al": [2.52, 2.52, 2.54, 2.54, 2.61, 2.61, 2.66, 2.66], "Ru": [2.98, 2.98, 3.08, 3.08, 3.09]}, "next_atom_beyond_those_A": 3.63, "Voronoi_volume_A3": 13.9}, "nearest_atom_to_that_site_now_A": 2.36, "S_to_that_A": 4.36, "over_the_lowest_form_eV": {"r²SCAN": 3.15}}, {"form": "E", "S": {"height_A": 3.07, "neighbours_A": {"Al": [2.33, 2.52, 2.63, 2.63, 2.83, 2.87, 2.91, 3.04], "Ru": [2.49, 2.56, 2.57]}, "next_atom_beyond_those_A": 3.52, "Voronoi_volume_A3": 14.1, "from_the_nearest_Ru_site_A": 0.69, "Bader_charge_e": -1.28, "moment_muB": -0.0}, "emptiest_Ru_site_before_it_was_emptied": {"height_A": 0.61, "neighbours_A": {"Al": [2.59, 2.59, 2.65, 2.65, 2.68, 2.68, 3.17, 3.17], "Ru": [2.77, 2.77, 2.96, 2.98, 2.98, 3.19]}, "next_atom_beyond_those_A": 3.4, "Voronoi_volume_A3": 14.9}, "nearest_atom_to_that_site_now_A": 2.47, "S_to_that_A": 5.39, "over_the_lowest_form_eV": {"r²SCAN": 3.46}}, {"form": "F", "S": {"height_A": 3.47, "neighbours_A": {"Ru": [2.21, 2.37], "Al": [2.22, 2.24]}, "next_atom_beyond_those_A": 2.66, "Voronoi_volume_A3": 14.1, "from_the_nearest_Ru_site_A": 1.03, "Bader_charge_e": -1.45}, "emptiest_Ru_site_before_it_was_emptied": {"height_A": 2.54, "neighbours_A": {"Al": [2.52, 2.52, 2.54, 2.54, 2.61, 2.61, 2.66, 2.66], "Ru": [2.98, 2.98, 3.08, 3.08, 3.09]}, "next_atom_beyond_those_A": 3.63, "Voronoi_volume_A3": 13.9}, "nearest_atom_to_that_site_now_A": 2.42, "S_to_that_A": 3.1, "host_atoms_well_off_their_sites": 1, "over_the_lowest_form_eV": {"r²SCAN": 4.57}}], "main_hops": [{"hop": 1, "between_forms": ["A", "A"], "atoms_that_move_A": [["Ru", 3.58], ["S", 3.08]], "S_at_the_top": {"height_A": 0.67, "neighbours_A": {"Ru": [2.12, 2.22, 2.23, 2.24, 2.33], "Al": [2.34, 2.4]}, "next_atom_beyond_those_A": 3.45, "Voronoi_volume_A3": 11.0}, "top_over_its_two_ends_eV": {"r²SCAN": [1.89, 1.89]}, "top_over_the_lowest_form_eV": {"r²SCAN": 1.89}}, {"hop": 2, "between_forms": ["F", "D"], "atoms_that_move_A": [["S", 2.77], ["Ru", 1.31]], "S_at_the_top": {"height_A": 3.74, "neighbours_A": {"Al": [2.17, 2.24, 2.47, 2.66], "Ru": [2.48, 2.61]}, "next_atom_beyond_those_A": 2.98, "Voronoi_volume_A3": 14.9, "Bader_charge_e": -1.49}, "top_over_its_two_ends_eV": {"r²SCAN": [0.73, 2.15]}, "top_over_the_lowest_form_eV": {"r²SCAN": 5.3}}, {"hop": 3, "between_forms": ["one that isn't listed", "D"], "atoms_that_move_A": [["Ru", 3.08]], "Ru_at_the_top": {"height_A": 3.16, "neighbours_A": {"Al": [2.33, 2.35, 2.36, 2.38]}, "next_atom_beyond_those_A": 3.16, "Voronoi_volume_A3": 17.7, "Bader_charge_e": -1.81}, "top_over_the_lowest_form_eV": {"r²SCAN": 5.69}}, {"hop": 4, "between_forms": ["E", "C"], "atoms_that_move_A": [["Ru", 4.04]], "Ru_at_the_top": {"height_A": 0.72, "neighbours_A": {"Al": [2.27, 2.29, 2.3, 2.32, 2.56, 2.6]}, "next_atom_beyond_those_A": 2.91, "Voronoi_volume_A3": 15.1, "Bader_charge_e": -3.37}, "top_over_its_two_ends_eV": {"r²SCAN": [2.31, 2.96]}, "top_over_the_lowest_form_eV": {"r²SCAN": 5.76}}], "lowest_route_along_[001]": {"hops_in_a_repeat": 3, "repeat_A": {"[001]": 2.98, "[1-30]": 0.0}, "highest_hop": 1, "migration_barrier_eV": {"r²SCAN": 1.89, "PBEsol": 1.94, "RPBE": 1.79}}, "lowest_route_along_[1-30]": {"hops_in_a_repeat": 25, "repeat_A": {"[001]": 2.98, "[1-30]": 9.43}, "highest_hop": 4, "migration_barrier_eV": {"r²SCAN": 5.76, "PBEsol": 5.8, "RPBE": 5.33}}}], "result": {"in the perfect crystal": {"migration_barrier_eV": {"r²SCAN": 2.17, "PBEsol": 2.06, "RPBE": 1.96}}, "along [001]": {"migration_barrier_eV": {"r²SCAN": 1.89, "PBEsol": 1.94, "RPBE": 1.79}}, "along [1-30]": {"migration_barrier_eV": {"r²SCAN": 5.76, "PBEsol": 5.8, "RPBE": 5.33}}, "segregation_energy_eV_negative_if_bound": {"r²SCAN": -2.47, "PBEsol": -2.65, "RPBE": -2.57}, "easiest_top_over_the_lowest_state_in_the_perfect_crystal_eV": {"r²SCAN": -0.58, "PBEsol": -0.7, "RPBE": -0.78}, "easiest_direction_less_the_perfect_crystal_eV": {"r²SCAN": -0.28, "PBEsol": -0.11, "RPBE": -0.17}, "agreement": "The methods agree on the sign. In r²SCAN, PBEsol and RPBE the migration barrier is lower along the boundary. They span 0.17 eV, or 61% of the largest.", "with_the_segregation_energy_counted": {"about": "That difference plus the segregation energy is the change in the activation energy of the flux that this defect carries, while it's dilute and in equilibrium with the perfect crystal. A strongly bound one soon fills its sites, and then gains less. Another defect may carry more.", "easiest_direction_less_the_perfect_crystal_eV": {"r²SCAN": -2.75, "PBEsol": -2.76, "RPBE": -2.74}, "agreement": "The methods agree on the sign. In r²SCAN, PBEsol and RPBE that flux has a lower activation energy along the boundary. They span 0.02 eV, or 1% of the largest."}, "log10_rates": {"about": "The common logarithm of (kT/h) exp(−E/kT), per second, with that migration barrier as E. The prefactor is assumed, and entropies and correlation are left out, so it may be off by a few powers of ten. It's for a defect that is already there.", "at_100_C": {"easiest direction": {"r²SCAN": -12.6, "PBEsol": -13.3, "RPBE": -11.3, "spread": 2.0}, "perfect crystal": {"r²SCAN": -16.4, "PBEsol": -14.9, "RPBE": -13.6, "spread": 2.8}}, "at_400_C": {"easiest direction": {"r²SCAN": -1.0, "PBEsol": -1.4, "RPBE": -0.3, "spread": 1.1}, "perfect crystal": {"r²SCAN": -3.1, "PBEsol": -2.3, "RPBE": -1.5, "spread": 1.6}}}}, "structures": {"of": "S in place of Ru, with one Ru vacancy, at the boundary, relaxed in r²SCAN", "cell_A": [[8.9491, 0.0, 0.0], [0.0, 9.4332, 0.0], [0.0, 0.0, 25.0331]], "boundary_at_z_A": 12.52, "symbols": "Al Al Al Al Al Al Al Al Al Al Al Al Ru Ru Ru Ru Ru Ru Ru Ru Ru Ru Ru Ru Al Al Al Al Al Al Al Al Al Al Al Al Al Al Al Al Al Al Al Al Al Al Al Al Al Al Al Al Al Al Al Al Al Al Al Al Al Al Al Al Al Al Al Al Al Al Al Al Al Al Al Al Al Al Al Al Al Al Al Al Al Al Al Al Al Al Ru Ru Ru Ru Ru Ru Ru Ru Ru Ru Ru Ru Ru Ru Ru Ru Ru Ru Ru Ru Ru Ru Ru Ru Ru Ru Ru Ru Ru Ru Ru Ru Ru Ru Ru Ru Ru Ru Ru Ru Ru Ru Ru Ru Ru Ru Ru Ru Ru Ru Ru Ru Ru Ru Ru Ru Ru Ru Ru Ru Ru Ru Ru Ru S", "lowest_form_A": [[0.0, 4.1, 0.86], [0.0, 0.98, 1.96], [0.0, 8.63, 23.53], [0.0, 1.79, 24.47], [2.98, 4.1, 0.86], [2.98, 0.98, 1.96], [2.98, 8.63, 23.53], [2.98, 1.79, 24.47], [5.97, 4.1, 0.86], [5.97, 0.98, 1.96], [5.97, 8.63, 23.53], [5.97, 1.79, 24.47], [1.49, 8.68, 0.61], [1.49, 5.92, 1.69], [1.49, 3.82, 23.87], [0.0, 6.54, 24.73], [4.47, 8.68, 0.61], [4.47, 5.92, 1.69], [4.47, 3.82, 23.87], [2.98, 6.54, 24.73], [7.46, 8.68, 0.61], [7.46, 5.92, 1.69], [7.46, 3.82, 23.87], [5.97, 6.54, 24.73], [0.0, 7.76, 2.64], [0.0, 4.84, 3.62], [0.0, 2.07, 4.54], [0.0, 8.6, 5.56], [0.03, 5.84, 6.42], [0.01, 3.0, 7.39], [0.02, 0.2, 8.29], [0.03, 6.74, 9.33], [0.01, 3.97, 10.2], [0.01, 1.07, 10.93], [0.02, 7.84, 11.96], [0.02, 5.3, 13.27], [-0.03, 8.32, 14.51], [-0.01, 1.58, 15.27], [0.01, 4.49, 16.07], [-0.01, 7.3, 17.06], [-0.01, 0.82, 18.07], [-0.01, 3.57, 18.88], [-0.01, 6.48, 19.9], [-0.0, 9.28, 20.82], [-0.0, 2.8, 21.81], [-0.0, 5.47, 22.53], [2.99, 7.76, 2.64], [2.98, 4.84, 3.62], [2.99, 2.07, 4.53], [2.99, 8.6, 5.56], [2.97, 5.84, 6.41], [3.01, 3.0, 7.38], [3.0, 0.21, 8.31], [2.98, 6.73, 9.33], [3.02, 3.99, 10.26], [3.02, 1.15, 11.17], [3.0, 7.83, 11.98], [2.98, 5.25, 13.26], [2.98, 8.3, 14.54], [2.98, 1.54, 15.09], [2.96, 4.54, 16.14], [2.97, 7.3, 17.07], [2.98, 0.8, 18.07], [2.98, 3.57, 18.89], [2.98, 6.48, 19.9], [2.98, 9.28, 20.82], [2.98, 2.8, 21.81], [2.98, 5.47, 22.53], [5.97, 7.76, 2.64], [5.97, 4.85, 3.62], [5.97, 2.07, 4.54], [5.97, 8.6, 5.56], [5.97, 5.84, 6.42], [5.96, 3.01, 7.38], [5.96, 0.19, 8.3], [5.97, 6.74, 9.31], [5.98, 4.07, 10.05], [5.98, 0.92, 11.01], [5.96, 7.82, 11.96], [5.95, 5.3, 13.32], [5.98, 8.3, 14.52], [5.94, 1.57, 15.08], [5.94, 4.51, 16.09], [5.96, 7.3, 17.06], [5.96, 0.81, 18.07], [5.95, 3.57, 18.88], [5.97, 6.48, 19.9], [5.96, 9.28, 20.82], [5.96, 2.8, 21.81], [5.96, 5.47, 22.53], [1.49, 2.98, 2.55], [1.49, 0.13, 3.69], [1.5, 6.75, 4.51], [1.5, 3.92, 5.49], [1.5, 1.11, 6.42], [1.5, 7.7, 7.43], [1.51, 4.89, 8.33], [1.54, 2.11, 9.29], [1.52, 8.7, 10.2], [1.5, 5.81, 11.32], [1.48, 0.4, 13.13], [1.5, 3.42, 14.16], [1.49, 6.35, 15.04], [1.48, 9.23, 16.22], [1.51, 2.63, 17.01], [1.48, 5.47, 17.99], [1.48, 8.32, 18.96], [1.49, 1.76, 19.92], [1.49, 4.57, 20.76], [1.49, 7.42, 21.87], [1.49, 0.94, 22.7], [4.48, 2.98, 2.55], [4.48, 0.13, 3.69], [4.48, 6.75, 4.51], [4.48, 3.94, 5.49], [4.48, 1.11, 6.42], [4.48, 7.69, 7.42], [4.46, 4.92, 8.3], [4.49, 2.11, 9.35], [4.46, 8.65, 10.18], [4.5, 5.8, 11.32], [4.49, 0.36, 13.12], [4.4, 3.42, 14.2], [4.46, 6.35, 15.05], [4.48, 9.23, 16.23], [4.47, 2.62, 16.98], [4.47, 5.47, 17.99], [4.47, 8.32, 18.95], [4.47, 1.76, 19.92], [4.47, 4.57, 20.76], [4.47, 7.42, 21.87], [4.47, 0.94, 22.7], [7.46, 2.98, 2.55], [7.46, 0.13, 3.69], [7.46, 6.75, 4.51], [7.46, 3.93, 5.5], [7.46, 1.11, 6.43], [7.47, 7.69, 7.42], [7.49, 4.92, 8.3], [7.44, 2.1, 9.28], [7.48, 8.64, 10.17], [7.44, 5.79, 11.33], [5.67, 2.96, 12.2], [7.44, 0.54, 13.11], [7.45, 3.41, 14.11], [7.46, 6.33, 15.05], [7.44, 9.23, 16.23], [7.43, 2.64, 16.99], [7.45, 5.46, 17.98], [7.45, 8.32, 18.95], [7.45, 1.76, 19.92], [7.45, 4.57, 20.76], [7.46, 7.42, 21.87], [7.46, 0.94, 22.7], [0.05, 2.31, 12.85]], "top_of_the_easiest_route_A": [[0.0, 4.1, 0.86], [0.0, 0.98, 1.96], [0.0, 8.63, 23.53], [0.0, 1.79, 24.47], [2.98, 4.1, 0.86], [2.98, 0.98, 1.96], [2.98, 8.63, 23.53], [2.98, 1.79, 24.47], [5.97, 4.1, 0.86], [5.97, 0.98, 1.96], [5.97, 8.63, 23.53], [5.97, 1.79, 24.47], [1.49, 8.68, 0.61], [1.49, 5.92, 1.69], [1.49, 3.82, 23.87], [0.0, 6.54, 24.73], [4.47, 8.68, 0.61], [4.47, 5.92, 1.69], [4.47, 3.82, 23.87], [2.98, 6.54, 24.73], [7.46, 8.68, 0.61], [7.46, 5.92, 1.69], [7.46, 3.82, 23.87], [5.97, 6.54, 24.73], [-0.0, 7.77, 2.62], [-0.0, 4.86, 3.61], [-0.0, 2.09, 4.53], [0.0, 8.64, 5.55], [0.05, 5.9, 6.36], [0.02, 3.02, 7.38], [0.01, 0.27, 8.32], [0.04, 6.81, 9.32], [-0.04, 4.03, 10.22], [0.01, 1.17, 11.19], [0.02, 7.82, 11.96], [-0.04, 5.15, 13.23], [0.02, 8.2, 14.55], [0.05, 1.49, 15.1], [0.05, 4.41, 16.08], [0.03, 7.23, 17.1], [0.01, 0.74, 18.1], [0.03, 3.53, 18.92], [0.0, 6.43, 19.91], [0.0, 9.24, 20.83], [0.0, 2.78, 21.82], [-0.0, 5.45, 22.54], [2.99, 7.77, 2.62], [2.98, 4.86, 3.61], [2.98, 2.09, 4.53], [2.98, 8.64, 5.55], [2.92, 5.9, 6.35], [2.96, 3.02, 7.38], [2.98, 0.26, 8.33], [2.95, 6.8, 9.33], [3.0, 4.04, 10.2], [2.97, 1.16, 11.19], [2.98, 7.79, 11.96], [3.02, 5.16, 13.23], [2.96, 8.2, 14.55], [2.96, 1.5, 15.09], [2.95, 4.42, 16.07], [2.97, 7.23, 17.09], [2.99, 0.74, 18.09], [2.97, 3.53, 18.92], [2.99, 6.43, 19.91], [2.99, 9.24, 20.83], [2.98, 2.78, 21.82], [2.99, 5.45, 22.54], [5.96, 7.77, 2.63], [5.96, 4.86, 3.62], [5.96, 2.1, 4.53], [5.96, 8.64, 5.55], [5.97, 5.9, 6.36], [5.97, 3.03, 7.33], [5.97, 0.25, 8.3], [5.97, 6.86, 9.27], [5.92, 4.21, 9.69], [5.97, 1.06, 10.95], [5.98, 7.85, 11.93], [5.99, 5.37, 13.37], [5.98, 8.19, 14.56], [5.98, 1.51, 15.49], [5.97, 4.4, 16.09], [5.97, 7.23, 17.1], [5.97, 0.74, 18.11], [5.97, 3.52, 18.91], [5.97, 6.43, 19.9], [5.97, 9.24, 20.83], [5.97, 2.78, 21.82], [5.97, 5.45, 22.54], [1.49, 2.98, 2.55], [1.49, 0.14, 3.69], [1.49, 6.79, 4.47], [1.49, 3.95, 5.48], [1.49, 1.14, 6.42], [1.49, 7.76, 7.42], [1.48, 4.94, 8.32], [1.49, 2.16, 9.37], [1.5, 8.74, 10.21], [1.5, 5.8, 11.32], [1.49, 0.26, 13.14], [1.5, 3.38, 14.17], [1.49, 6.26, 15.03], [1.5, 9.17, 16.25], [1.5, 2.54, 17.01], [1.5, 5.4, 17.99], [1.5, 8.26, 18.98], [1.5, 1.71, 19.94], [1.5, 4.54, 20.78], [1.49, 7.4, 21.89], [1.49, 0.93, 22.71], [4.47, 2.98, 2.55], [4.47, 0.14, 3.69], [4.47, 6.78, 4.49], [4.46, 3.97, 5.48], [4.47, 1.15, 6.43], [4.46, 7.75, 7.41], [4.38, 5.01, 8.17], [4.48, 2.18, 9.32], [4.45, 8.72, 10.19], [4.55, 5.8, 11.25], [4.46, 0.26, 13.14], [4.5, 3.33, 14.16], [4.46, 6.26, 15.11], [4.46, 9.14, 16.24], [4.43, 2.58, 17.05], [4.48, 5.4, 17.99], [4.47, 8.27, 18.98], [4.47, 1.72, 19.94], [4.48, 4.54, 20.77], [4.48, 7.4, 21.89], [4.47, 0.93, 22.71], [7.46, 2.98, 2.55], [7.46, 0.14, 3.69], [7.46, 6.78, 4.49], [7.46, 3.96, 5.48], [7.46, 1.15, 6.43], [7.47, 7.76, 7.41], [7.54, 5.01, 8.19], [7.46, 2.19, 9.31], [7.49, 8.74, 10.18], [7.46, 5.87, 11.23], [6.25, 3.48, 11.8], [7.48, 0.3, 13.16], [7.48, 3.32, 14.22], [7.49, 6.25, 15.13], [7.48, 9.14, 16.26], [7.51, 2.58, 17.07], [7.46, 5.39, 18.0], [7.46, 8.27, 18.98], [7.46, 1.72, 19.94], [7.46, 4.54, 20.77], [7.46, 7.4, 21.88], [7.46, 0.93, 22.71], [-3.01, 1.92, 13.19]]}, "notes_on_the_results": {"doubts": ["For S in place of Ru, with one Ru vacancy, at the boundary: in this narrow cell it can travel through its periodic image, by a closed row of displaced atoms or by leaving a part of itself behind, which is no lone defect's route. Such forms, and the hops whose proposed paths do so, were set aside. ", "For S in place of Ru, with one Ru vacancy, at the boundary: at its highest point along [001] the two sides have sheared by 0.4 Å, which one defect couldn't do to a wide boundary, so that barrier may depend on the cell's width.", "For S in place of Ru, with one Ru vacancy, in the perfect crystal: its lowest form has an atom on another element's site, and might come apart. Such forms weren't sought systematically, so other cells may have one that was missed. In r²SCAN, at the relaxations' settings, it lies 0.37 eV under the lowest relaxed form with none, from which its barriers would be that much lower.", "For S in place of Ru, with one Ru vacancy, in the perfect crystal: its route in any direction passes a form with an atom on another element's site, and such routes weren't sought systematically."]}, "run_times": ["search for forms and paths on the learned potential PET-MAD, 2 runs (155 atoms): 2,460 to 6,904 s each on 16 vCPUs (AMD EPYC).", "r²SCAN relaxations of forms, paths and saddles in the DFT code, 87 runs (127 to 155 atoms): 112 to 4,833 s each on 8 vCPUs (AMD EPYC, AMD EPYC 9755, Intel Xeon).", "search for forms and paths on the learned potential PET-MAD, 21 runs (127 to 155 atoms): 3 to 2,348 s each on 8 vCPUs (AMD EPYC, Intel Xeon).", "r²SCAN single point, with a search for lower electronic states, in the DFT code, 18 runs (127 to 432 atoms): 32 to 202 s each on one H100.", "PBEsol stresses of the perfect crystal, for its lattice, in the DFT code (2 atoms): 5 s on 16 vCPUs (AMD EPYC).", "PBEsol single point, with a search for lower electronic states, in the DFT code, 6 runs (127 to 155 atoms): 20 to 27 s each on one H100.", "RPBE stresses of the perfect crystal, for its lattice, in the DFT code (2 atoms): 5 s on 16 vCPUs (AMD EPYC).", "RPBE single point, with a search for lower electronic states, in the DFT code, 6 runs (127 to 155 atoms): 21 to 31 s each on one H100.", "r²SCAN single point, with a search for lower electronic states, in the DFT code, 2 runs (128 to 156 atoms): 28 to 42 s each on one H200.", "PBEsol single point, with a search for lower electronic states, in the DFT code, 2 runs (128 to 156 atoms): 17 to 23 s each on one H200.", "RPBE single point, with a search for lower electronic states, in the DFT code, 2 runs (128 to 156 atoms): 17 to 27 s each on one H200.", "r²SCAN relaxation (127 atoms): 116 s on 8 vCPUs (AMD EPYC).", "r²SCAN relaxation (431 atoms): 17 s on one H100."]}